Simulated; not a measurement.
{"material": "amorphous SiO₂/largely crystalline HfO₂ with an oxide layer of 75% Nb and 25% Y", "family": "dipole layers between amorphous silica and largely crystalline hafnia", "design": {"dopant": "Y", "codopant": "Nb", "share": 75}, "added_cations_1e14_per_cm2": {"Nb": 5.44, "Y": 1.81}, "method": "Learned potentials made this structure. NEP89 quenched the two films, and PET-MAD relaxed them, and then, with every mass set to 25 u, melted the middle of the stack at 5000 K, held it at 3200 K for 4.5 ps, cooled it to 1400 K in 9 ps and then to 100 K, and relaxed it. r²SCAN at 500 eV (PAW, Γ point, dipole correction) then relaxed it for up to 12 steps, towards 0.12 eV/Å. Atoms tagged 0 stayed where the potentials put them, and those tagged 2 moved as one body. The undoped stacks' and crystalline oxides' values were calculated beforehand in the DFT code, with the same PAW files. A threshold shift is the vacuum step of a blank, which is the same stack with a layer of HfO₂, less this stack's.", "check_against_measurements": "This method missed its check: for six elements, differences between mean shifts were 0.32 V off, where 0.25 was allowed and predicting no change gives 0.44. That supports a large change's direction, and not its size. The other quantities are unchecked. No measured shift was compared for Nb. Measured with Y alone, in other stacks: −0.14 V for 0.1 nm of its oxide, and −0.22 V for 0.7 nm (Zheng et al., IEEE Transactions on Electron Devices, 2022).", "limits": "There is no silicon channel, gate metal or fixed charge, and the layer was put at the interface by hand. The potentials have no explicit long-range electrostatics. PET-MAD's energies favour large dipoles more than r²SCAN's do, so it probably exaggerates differences between layers. The slab's free faces can set its gap. The melt's height is fixed by an assumed volume for each oxide, which the added thickness mostly repeats.", "note": "This is one small glass. Its step scatters from glass to glass by 0.6 to 1.2 V, depending on the layer, so only the mean of many is a prediction. A state's shares are as the DFT code divides it among the atoms, and another division would give other shares.", "zero_of_the_shifts": "The blank only adds HfO₂ to HfO₂, which should shift nothing, yet its vacuum step lies 0.26 ± 0.05 V from that of the stack with no layer, for an unknown cause. So the zero of these shifts is unsure by about that much, and those from the blank were mostly more negative than the measured ones. This layer's mean shift is negative from the blank and positive from the stack with no layer, so the calculation doesn't show which way it moves a threshold.", "threshold_shift_of_all_cells_V": {"mean": -0.268, "standard_error": 0.062, "cells": 126, "mean_from_the_stack_with_no_layer": 0.007}, "r2SCAN": {"vacuum_step_hafnia_less_silica_eV": -0.259, "slab_gap_eV": 2.849, "highest_filled_state_shares": {"Si": 0.0, "O": 0.94, "Hf": 0.06, "Y": 0.0, "Nb": 0.0}, "lowest_empty_state_shares": {"Si": 0.0, "O": 0.33, "Hf": 0.03, "Y": 0.02, "Nb": 0.62}, "threshold_shift_V": -1.268, "largest_force_left_eV_per_angstrom": 0.093, "dopants": {"Nb": {"effective_coordination_number": 4.49, "oxygen_bond_angstrom": 1.901, "share_of_its_oxygens_on_Si": 0.19, "share_of_its_oxygens_on_Hf": 0.62}, "Y": {"effective_coordination_number": 5.88, "oxygen_bond_angstrom": 2.258, "share_of_its_oxygens_on_Si": 0.23, "share_of_its_oxygens_on_Hf": 0.54}}, "Si_O_Si_bridges": 45, "oxygens_on_one_Si": 6, "O_O_bonds": 0}, "structure_from_the_learned_potentials": {"cell_angstrom": [10.5, 10.5, 30.0], "elements": "Si Si O O Si O Si O Si Si O O O O O O Si O O Si O O Si O O O O O Si O O O O Si O O Si Si O O Si O Si Si O O Si Si O O O O O O Si O O O O O O O Si O O Si O Si Si O O Si O O O Hf Hf O Hf Hf O Hf Hf O O O O O O Hf O O O O O O O O O Hf Hf O O O Hf Hf O O O Hf O O O O Hf O Hf O O Hf Hf O Hf Hf Hf Hf O O O O O Hf O Hf O O O O O Hf O O O Hf Y Nb O O O Nb Nb O Nb Nb O O O Nb O O O O O Y O O O O O O", "tags": "10101111000111100010000110110000000110011110001110101001110001100001000111221222111212212211122122212112111212222121112212112121112222112121112211111111111111111111111111", "positions_angstrom": [[0.452, 4.106, 11.969], [3.743, 7.962, 6.354], [8.211, 6.727, 15.507], [6.683, 7.696, 8.249], [9.396, 6.784, 12.171], [1.245, 7.739, 9.729], [6.214, 9.938, 12.13], [2.72, 5.622, 9.386], [7.82, 4.75, 7.407], [2.595, 2.684, 7.684], [5.491, 1.182, 6.52], [2.237, 10.252, 11.958], [4.11, 4.423, 13.37], [4.731, 10.263, 12.746], [6.157, 9.918, 10.512], [7.615, 5.301, 8.926], [2.109, 6.927, 8.664], [10.08, 1.79, 8.52], [6.106, 6.68, 10.704], [6.416, 6.373, 9.134], [4.412, 10.348, 8.482], [3.906, 3.559, 8.003], [4.159, 0.345, 6.946], [7.26, 0.541, 12.667], [6.747, 8.493, 12.549], [9.396, 4.462, 7.244], [3.386, 2.145, 12.632], [4.181, 1.095, 10.597], [6.806, 7.455, 6.637], [1.114, 6.364, 7.532], [6.284, 1.548, 9.017], [2.072, 2.208, 9.12], [2.573, 7.153, 5.502], [4.028, 4.717, 9.124], [5.128, 5.672, 8.471], [10.49, 3.689, 10.433], [10.21, 8.26, 9.745], [6.64, 1.864, 7.452], [7.368, 5.939, 6.382], [2.034, 4.209, 11.878], [0.649, 0.002, 11.683], [10.416, 5.587, 12.232], [9.948, 9.224, 14.112], [9.496, 8.738, 6.709], [3.752, 9.564, 6.054], [1.523, 3.654, 7.01], [3.581, 0.669, 12.023], [0.538, 2.31, 9.723], [4.3, 4.037, 10.636], [0.493, 5.216, 5.314], [7.918, 6.17, 12.56], [6.892, 3.44, 7.174], [1.135, 1.85, 15.83], [9.544, 8.254, 8.27], [1.056, 6.641, 5.94], [9.247, 7.346, 10.667], [10.388, 9.652, 10.536], [0.554, 1.478, 11.099], [3.296, 7.754, 7.918], [2.926, 1.389, 6.793], [8.011, 1.134, 7.054], [9.894, 7.885, 13.216], [3.529, 3.683, 12.063], [10.473, 7.84, 5.757], [5.292, 7.533, 6.022], [9.605, 1.288, 7.026], [10.063, 10.273, 6.644], [5.293, 0.468, 9.648], [0.107, 3.94, 6.306], [7.954, 8.522, 6.167], [10.096, 2.412, 5.918], [6.451, 6.937, 12.267], [3.383, 5.889, 20.463], [7.106, 0.435, 19.904], [1.947, 3.978, 22.869], [8.666, 0.477, 24.251], [2.388, 2.676, 17.28], [4.665, 7.482, 22.675], [3.42, 0.479, 24.26], [6.081, 2.228, 23.15], [2.974, 4.243, 15.978], [8.944, 0.718, 20.753], [7.766, 4.352, 20.581], [9.917, 3.981, 22.664], [8.57, 2.59, 20.734], [9.916, 0.48, 22.668], [4.716, 2.232, 24.627], [5.203, 10.165, 18.539], [4.666, 0.483, 22.672], [0.833, 5.729, 23.15], [8.145, 9.717, 17.458], [6.98, 2.906, 14.102], [5.787, 2.435, 21.028], [9.915, 7.48, 22.665], [1.946, 7.481, 22.87], [8.793, 4.272, 15.658], [9.964, 2.232, 24.625], [7.524, 9.23, 24.674], [7.523, 5.725, 24.679], [9.371, 5.696, 17.086], [6.081, 9.229, 23.152], [10.098, 0.472, 19.249], [5.805, 9.088, 21.035], [2.273, 2.229, 24.686], [9.925, 7.466, 20.56], [5.034, 0.554, 20.45], [3.317, 9.567, 20.43], [2.274, 9.23, 24.685], [8.532, 8.883, 20.378], [3.418, 7.479, 24.262], [7.195, 0.479, 22.859], [4.666, 3.986, 22.675], [1.946, 0.479, 22.872], [3.465, 1.809, 20.239], [0.833, 2.229, 23.154], [5.952, 5.246, 20.891], [6.021, 5.693, 18.168], [5.575, 5.475, 16.145], [9.965, 9.225, 24.625], [8.67, 7.475, 24.251], [4.581, 10.36, 16.693], [7.522, 2.226, 24.674], [1.613, 0.455, 20.152], [6.998, 9.011, 19.15], [0.832, 9.228, 23.153], [4.203, 7.813, 20.642], [7.196, 3.979, 22.86], [2.512, 6.75, 18.037], [5.811, 8.555, 16.195], [0.769, 1.892, 21.117], [7.192, 7.477, 22.867], [3.418, 3.979, 24.261], [9.964, 5.726, 24.622], [8.669, 3.976, 24.25], [8.651, 6.006, 20.922], [2.989, 9.269, 16.386], [4.715, 5.73, 24.636], [2.238, 3.862, 19.076], [2.272, 5.73, 24.681], [4.278, 3.784, 20.505], [0.688, 9.187, 21.037], [7.748, 4.73, 18.518], [4.717, 9.232, 24.631], [6.078, 5.727, 23.158], [10.428, 0.175, 17.16], [10.29, 3.079, 15.302], [1.774, 1.006, 18.211], [5.442, 7.432, 19.093], [4.893, 4.185, 18.683], [3.926, 5.43, 15.008], [1.645, 7.917, 16.663], [0.712, 8.77, 17.967], [1.752, 5.615, 19.361], [7.594, 8.415, 16.172], [3.985, 1.712, 16.764], [8.434, 9.535, 14.7], [9.088, 1.57, 15.532], [7.454, 1.205, 14.453], [0.917, 6.003, 21.041], [0.344, 3.984, 16.923], [6.127, 0.552, 15.451], [0.32, 6.631, 16.157], [0.015, 3.333, 13.376], [7.13, 5.066, 14.497], [7.739, 7.258, 17.868], [5.605, 6.37, 13.482], [2.891, 6.875, 15.086], [0.419, 9.216, 15.381], [10.346, 10.419, 13.082], [10.421, 6.213, 18.819]]}, "structure_after_r2SCAN": {"cell_angstrom": [10.5, 10.5, 30.0], "elements": "Si Si O O Si O Si O Si Si O O O O O O Si O O Si O O Si O O O O O Si O O O O Si O O Si Si O O Si O Si Si O O Si Si O O O O O O Si O O O O O O O Si O O Si O Si Si O O Si O O O Hf Hf O Hf Hf O Hf Hf O O O O O O Hf O O O O O O O O O Hf Hf O O O Hf Hf O O O Hf O O O O Hf O Hf O O Hf Hf O Hf Hf Hf Hf O O O O O Hf O Hf O O O O O Hf O O O Hf Y Nb O O O Nb Nb O Nb Nb O O O Nb O O O O O Y O O O O O O", "tags": "10101111000111100010000110110000000110011110001110101001110001100001000111221222111212212211122122212112111212222121112212112121112222112121112211111111111111111111111111", "positions_angstrom": [[0.516, 4.17, 11.873], [3.743, 7.962, 6.354], [8.406, 6.727, 15.309], [6.683, 7.696, 8.249], [9.457, 6.82, 12.103], [1.248, 7.743, 9.724], [6.251, 9.927, 12.091], [2.719, 5.62, 9.375], [7.82, 4.75, 7.407], [2.595, 2.684, 7.684], [5.491, 1.182, 6.52], [2.284, 10.276, 11.857], [4.214, 4.415, 13.314], [4.778, 10.284, 12.725], [6.139, 9.861, 10.474], [7.615, 5.301, 8.926], [2.109, 6.927, 8.664], [10.08, 1.79, 8.52], [6.119, 6.68, 10.699], [6.416, 6.373, 9.134], [4.412, 10.348, 8.482], [3.906, 3.559, 8.003], [4.159, 0.345, 6.946], [7.352, 0.509, 12.528], [6.765, 8.484, 12.544], [9.396, 4.462, 7.244], [3.388, 2.156, 12.616], [4.238, 1.136, 10.594], [6.806, 7.455, 6.637], [1.114, 6.364, 7.532], [6.284, 1.548, 9.017], [2.072, 2.208, 9.12], [2.573, 7.153, 5.502], [4.028, 4.717, 9.124], [5.128, 5.672, 8.471], [10.534, 3.761, 10.339], [10.23, 8.308, 9.727], [6.64, 1.864, 7.452], [7.368, 5.939, 6.382], [2.099, 4.236, 11.808], [0.704, 0.06, 11.602], [10.526, 5.672, 12.071], [10.079, 9.243, 14.002], [9.496, 8.738, 6.709], [3.752, 9.564, 6.054], [1.523, 3.654, 7.01], [3.623, 0.69, 12.008], [0.542, 2.35, 9.698], [4.349, 4.034, 10.606], [0.493, 5.216, 5.314], [7.996, 6.187, 12.495], [6.892, 3.44, 7.174], [1.358, 1.931, 15.629], [9.544, 8.254, 8.27], [1.056, 6.641, 5.94], [9.223, 7.446, 10.637], [10.452, 9.736, 10.43], [0.557, 1.555, 11.087], [3.296, 7.754, 7.918], [2.926, 1.389, 6.793], [8.011, 1.134, 7.054], [10.029, 7.912, 13.108], [3.578, 3.689, 12.041], [10.473, 7.84, 5.757], [5.292, 7.533, 6.022], [9.605, 1.288, 7.026], [10.063, 10.273, 6.644], [5.308, 0.454, 9.644], [0.107, 3.94, 6.306], [7.954, 8.522, 6.167], [10.096, 2.412, 5.918], [6.512, 6.928, 12.251], [3.608, 5.819, 20.251], [7.26, 0.381, 19.649], [2.137, 3.951, 22.621], [8.857, 0.45, 24.003], [2.651, 2.672, 17.1], [4.855, 7.455, 22.428], [3.61, 0.452, 24.013], [6.271, 2.201, 22.902], [3.162, 4.306, 15.894], [9.076, 0.582, 20.537], [8.075, 4.265, 20.42], [10.108, 3.954, 22.417], [8.77, 2.463, 20.568], [10.106, 0.452, 22.421], [4.906, 2.205, 24.379], [5.36, 10.096, 18.31], [4.856, 0.455, 22.425], [1.024, 5.702, 22.903], [8.307, 9.643, 17.272], [7.204, 2.892, 13.909], [5.965, 2.376, 20.805], [10.105, 7.453, 22.418], [2.136, 7.454, 22.623], [8.926, 4.256, 15.574], [10.154, 2.204, 24.377], [7.714, 9.203, 24.427], [7.713, 5.698, 24.432], [9.537, 5.706, 16.932], [6.271, 9.202, 22.905], [10.263, 0.454, 19.048], [5.957, 9.05, 20.801], [2.463, 2.202, 24.438], [10.112, 7.454, 20.317], [5.223, 0.516, 20.213], [3.474, 9.539, 20.203], [2.464, 9.202, 24.437], [8.67, 8.832, 20.178], [3.608, 7.452, 24.014], [7.386, 0.452, 22.611], [4.856, 3.959, 22.427], [2.136, 0.452, 22.624], [3.664, 1.762, 19.934], [1.023, 2.201, 22.906], [6.202, 5.125, 20.461], [6.238, 5.56, 18.167], [5.781, 5.455, 16.079], [10.155, 9.198, 24.377], [8.86, 7.448, 24.004], [4.755, 10.324, 16.478], [7.712, 2.199, 24.426], [1.79, 0.444, 19.917], [7.139, 8.942, 18.933], [1.022, 9.201, 22.906], [4.344, 7.789, 20.403], [7.386, 3.952, 22.612], [2.725, 6.821, 17.91], [5.95, 8.538, 15.971], [1.037, 1.911, 20.879], [7.382, 7.45, 22.619], [3.608, 3.952, 24.014], [10.155, 5.699, 24.374], [8.859, 3.949, 24.002], [8.879, 5.969, 20.727], [3.118, 9.314, 16.184], [4.906, 5.702, 24.389], [2.425, 3.838, 18.89], [2.463, 5.702, 24.434], [4.448, 3.709, 20.241], [0.836, 9.172, 20.804], [8.015, 4.655, 18.364], [4.908, 9.204, 24.383], [6.269, 5.699, 22.91], [10.606, 0.208, 16.977], [10.463, 3.112, 15.189], [1.932, 1.014, 17.986], [5.615, 7.381, 18.9], [5.034, 4.023, 18.4], [4.139, 5.486, 14.934], [1.813, 7.934, 16.515], [0.9, 8.803, 17.827], [1.957, 5.599, 19.151], [7.734, 8.373, 15.984], [4.203, 1.688, 16.534], [8.571, 9.551, 14.565], [9.284, 1.577, 15.407], [7.67, 1.199, 14.297], [1.137, 6.008, 20.811], [0.511, 4.015, 16.784], [6.338, 0.573, 15.285], [0.501, 6.645, 15.986], [0.045, 3.41, 13.25], [7.274, 5.009, 14.429], [7.914, 7.198, 17.686], [5.699, 6.341, 13.471], [3.098, 6.924, 15.005], [0.583, 9.23, 15.232], [10.408, 10.469, 12.993], [10.623, 6.222, 18.619]]}, "run_times": ["melt and quench of 2 cells with the learned potential PET-MAD, 64 runs (170 atoms): 3,307 to 7,091 s each on 4 vCPUs (AMD EPYC, Intel Xeon).", "r²SCAN relaxation, 127 runs (170 atoms): 112 to 1,051 s each on 16 vCPUs (AMD EPYC, Intel Xeon).", "HSE06 single point, 4 runs (170 atoms): 429 to 949 s each on 16 vCPUs (AMD EPYC, Intel Xeon)."]}